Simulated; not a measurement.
{"title": "HCl splitting its H–Cl bond, from starts over Al and O, on bare α-Al₂O₃(1-102)", "sort": "an etchant's dissociation", "process": "chemical etching, by neutral molecules or atoms in a vacuum, with no ions, light or solvent", "equation": "the surface + HCl(g) → Cl (on 1 Al) + H (on 1 O)", "notation": "A star marks an atom that is bound to the rest of the solid, a dot a dangling bond, and (g) one molecule or atom in the gas.", "surface": "bare α-Al₂O₃(1-102).", "molecules": ["HCl, hydrogen chloride"], "series": [{"series": "A molecule parts over two of the surface's atoms (the proton's relay: none; the surface: bare α-Al₂O₃(1-102); the atoms to which its halves are drawn: Al and O)", "what_changes": "the etchant", "here": "HCl"}, {"series": "A molecule parts over two of the surface's atoms (the etchant: HCl; the proton's relay: none; the atoms to which its halves are drawn: a cation and O)", "what_changes": "the surface and its site", "here": "bare α-Al₂O₃(1-102); Al and O"}, {"series": "A molecule parts over two of the surface's atoms (the etchant: HCl; the proton's relay: none; the surface: bare α-Al₂O₃(1-102); the atoms to which its halves are drawn: Al and O; the earlier steps' gas: HCl)", "what_changes": "the number of earlier steps on that atom", "here": "0"}], "method": {"slab": "The slab was cut from the bulk crystal, with 3 layers of five planes, of which the lowest is held. Its back is bare and relaxed. For this record DFT relaxed all but the 50 held atoms of the slab's 150 (Al₆₀O₉₀), in a periodic cell of 10.80 by 11.29 Å at 87° (1.22 nm²) that is 25 Å high.", "dft": "Plane-wave PAW DFT, with a cutoff of 540 eV (around which the plane waves fade out), the Γ point alone, Gaussian smearing of 0.01 eV and a dipole correction. Each gas is one molecule in a box, at the same cutoff. Structures were converged on r²SCAN+rVV10's own forces, to 0.03 eV/Å unless a doubt says otherwise, by our optimiser, in which a learned potential only chooses the next point. Each energy is then a single point with a search for lower electronic states, magnetic ones included. The values in HSE06-D3(BJ), rev-vdW-DF2, RPBE and ωB97M-V are such single points on r²SCAN+rVV10's structures, and not those methods' own minima or saddles. RPBE has no dispersion term, so can put a state that dispersion binds, as it does a large adsorbed molecule, far too high.", "search": "Paths were searched with the potential PET-MAD (PET-MAD-S 1.6, learned from r²SCAN without spin), with D3(BJ) added. From 4 choices of reacting atoms it relaxed 112 poses with the bonds half made, tried to climb from 8 of them to saddles, and drove the bonds from 10 other starts, and found 12 paths, repeats included. The choices were of these sorts: over two bonded atoms; over two atoms that aren't bonded. One of the lowest paths was then tried in DFT. A lower path, or another reaction altogether, may exist. Any barrier between the gas and the path's start wasn't searched for in DFT. Beside those counts, a second search from 24 new starts, with another learned potential, offered DFT one further path.", "zero_point_terms": "They are harmonic, from the vibrations of 10 atoms at and around the reacting bonds, with all the others held."}, "known_errors": ["This sort of step hasn't been checked against measurements. Where 17 saddles from the same search were set against experiments, mostly for small molecules on silicon and metals, r²SCAN+rVV10's energy from the gas was off by 0.38 eV on average (70% of their mean size), and too low in 16.", "In a random 44 steps with a whole barrier, a harder search from another seed moved that by a mean 0.04 eV (3%), and lowered no highest saddle by over 0.05 eV, but in two it found only a barrier 0.3 or 0.5 eV (5 or 48%) higher. Of eight with a partial or stray path, it lowered one by 1.05 eV (75% of those barriers' mean). Of 11 with no barrier, it gave a saddle in one. ", "Energies are electronic ones, extrapolated to no smearing, with no zero-point, thermal or entropy terms and no spin–orbit coupling. They hold for this slab and coverage, and the slab's size wasn't varied for this case."], "reacting_bonds": {"mechanism_searched": "The molecule's Cl is drawn towards Al, but may end elsewhere. Its H is drawn towards O, but may end elsewhere.", "site_and_mechanism": "over two bonded atoms", "bonds_to_break": ["Cl151–H152"], "pairs_that_the_search_drew_together": ["Al131–Cl151", "O146–H152"]}, "outcome": "No barrier was found along this path. DFT followed it downhill to the reacted state. It starts 0.26 eV below the reactants apart, with the gas's nearest atom 2.4 Å from one of the surface's. The gas can also stay whole, as the adsorbed complex, and the barrier from that is unknown.", "values": [{"quantity": "barrier from the path's start to its end", "definition": "No saddle was found, in r²SCAN+rVV10. The other methods didn't test that.", "eV": {"r²SCAN+rVV10": 0.0}}, {"quantity": "adsorption energy", "definition": "The energy of the adsorbed complex less that of the reactants apart. It's negative where the gas binds, before it reacts. Only places near the reacting sites were searched.", "eV": {"r²SCAN+rVV10": -0.56, "HSE06-D3(BJ)": -0.56, "rev-vdW-DF2": -0.47, "RPBE": -0.07, "ωB97M-V": -0.56}, "agreement": "The slab's 4 methods with dispersion agree on the sign, and span 0.09 eV, or 16% of r²SCAN+rVV10's value. RPBE, without dispersion, has the same sign as r²SCAN+rVV10.", "zero_point_term_to_add_eV": {"r²SCAN+rVV10": 0.05}}, {"quantity": "reaction energy", "definition": "The energy of the path's end less that of the reactants apart. It's negative where the step releases energy. The product is the minimum in which this path ends, and may not be the lowest.", "eV": {"r²SCAN+rVV10": -2.04, "HSE06-D3(BJ)": -2.06, "rev-vdW-DF2": -1.87, "RPBE": -1.46, "ωB97M-V": -2.02}, "agreement": "The slab's 4 methods with dispersion agree on the sign, and span 0.19 eV, or 9% of r²SCAN+rVV10's value. RPBE, without dispersion, has the same sign as r²SCAN+rVV10.", "zero_point_term_to_add_eV": {"r²SCAN+rVV10": 0.16}}], "notes": ["A separate search over sites and conformers found no product of this equation alone that lies more than 0.05 eV below this path's."], "states": {"about": "All of these are r²SCAN+rVV10's, unless a key names another method. An atom's number is its place in the cell, and a bonded neighbour is any atom within about 1.3 times the sum of the covalent radii, which at a saddle can be a mere contact. Energies count from the surface before the step, with any arriving gas far away. Stiff vibrations are the harmonic ones above 1300 cm⁻¹, of the atoms around the reacting bonds alone. A slab's gap and edges are those of the whole thin slab at its k-points, surface states and underside included, so they aren't the material's own. Where a molecule has no bound empty level, its LUMO is a state of its box. The dipole is the whole cell's, and is positive where its positive end is on top.", "in_order": [{"state": "the surface before the step", "is": "a minimum", "bonded_neighbours_Å": {"Al131": "O141 1.77, O146 1.83, O101 1.87, O121 1.89, O126 1.99", "O146": "Al140 1.77, Al131 1.83, Al116 1.93"}, "bader_charges_e": {"Al131": 2.58, "O146": -1.7}, "gap_eV": {"r²SCAN+rVV10": 4.8, "HSE06-D3(BJ)": 5.79}, "band_edges_from_the_vacuum_eV": {"r²SCAN+rVV10": {"highest_filled": -6.56, "lowest_empty": -1.76}, "HSE06-D3(BJ)": {"highest_filled": -7.35, "lowest_empty": -1.56}}, "dipole_e_Å": 0.0}, {"state": "the arriving gas", "is": "a molecule of HCl", "lengths_Å": {"Cl151–H152": 1.28}, "stiff_vibrations_per_cm": [2974], "bonded_neighbours_Å": {"Cl151": "H152 1.28", "H152": "Cl151 1.28"}, "bader_charges_e": {"Cl151": -0.29, "H152": 0.29}, "homo_lumo_gap_eV": {"r²SCAN+rVV10": 7.77, "HSE06-D3(BJ)": 8.29}}, {"state": "the adsorbed complex", "is": "a minimum off the path, the lowest that was found with the gas whole, which may lie at another site", "energy_eV": -0.56, "lengths_Å": {"Cl151–H152": 1.29, "Cl151–Al131": 2.55, "H152–Al131": 2.83}, "stiff_vibrations_per_cm": [2888], "bonded_neighbours_Å": {"Al131": "O141 1.79, O146 1.84, O121 1.91, O101 1.92, O126 2.00, Cl151 2.55", "Cl151": "H152 1.29, Al131 2.55", "H152": "Cl151 1.29"}, "bader_charges_e": {"Al131": 2.58, "Cl151": -0.32, "H152": 0.32, "sum over the atoms from the gas": 0.0}, "gap_eV": {"r²SCAN+rVV10": 4.72, "HSE06-D3(BJ)": 5.67}, "dipole_e_Å": 0.28}, {"state": "the path's start", "is": "no minimum, but the point from which DFT's free relaxation began, as the potential's search placed it", "energy_eV": -0.26, "lengths_Å": {"Cl151–H152": 1.29, "Al131–Cl151": 4.05, "O146–H152": 2.37}}, {"state": "the path's end", "is": "a minimum", "energy_eV": -2.04, "lengths_Å": {"Cl151–H152": 2.05, "Al131–Cl151": 3.73, "O146–H152": 0.99}, "stiff_vibrations_per_cm": [3225], "bonded_neighbours_Å": {"Al131": "O141 1.76, O121 1.83, O101 1.85, O126 1.92, O146 1.97", "O146": "H152 0.99, Al140 1.85, Al131 1.97, Al116 2.17", "Cl151": "Al137 2.23", "H152": "O146 0.99"}, "bader_charges_e": {"Al131": 2.58, "O146": -1.54, "Cl151": -0.82, "H152": 0.62, "sum over the atoms from the gas": -0.2}, "gap_eV": {"r²SCAN+rVV10": 4.76, "HSE06-D3(BJ)": 5.75}, "dipole_e_Å": -0.32, "other_bonds_since_the_reactants": "Al137–Cl151 formed"}]}, "structures": {"about": "Positions in Å of the reacting groups and the atoms that hold them, with the vacuum along +z. The minima and saddles are r²SCAN+rVV10's. The slab is periodic in its plane, so two bonded atoms may be printed a cell apart.", "the path's start": "O101 2.37 0.93 12.88; Al116 2.17 -1.02 13.32; O121 4.71 1.79 14.08; O126 3.95 -0.71 14.09; Al131 3.08 1.00 14.60; Al137 4.19 -2.51 14.60; Al140 0.00 -0.26 14.59; O141 2.20 2.48 15.00; O146 1.72 -0.17 15.03; Cl151 2.57 0.00 18.50; H152 1.92 -0.18 17.40", "the path's end": "O101 2.34 0.91 12.90; Al116 2.21 -1.07 13.24; O121 4.74 1.81 14.05; O126 3.91 -0.67 14.08; Al131 3.15 1.03 14.55; Al137 4.14 -2.49 14.94; Al140 -0.08 -0.27 14.55; O141 2.22 2.47 14.99; O146 1.67 -0.14 15.13; Cl151 3.33 -1.84 16.92; H152 1.97 -0.78 15.83"}, "run_times": ["search for the step's paths with the learned potential PET-MAD and D3(BJ) (152 atoms): 1,261 s on 16 vCPUs (Intel Xeon).", "starts for a second search with the learned potential PET-MAD and D3(BJ) (152 atoms): 242 s on 8 vCPUs (Intel Xeon).", "searches for saddles and their ends with a learned potential, and not DFT (152 atoms): 6 s on one shared H100.", "single points on a second search's paths with the learned potential PET-MAD and D3(BJ) (152 atoms): 82 s on 4 vCPUs (AMD EPYC).", "r²SCAN+rVV10 relaxation, with the learned potential PET-MAD choosing the steps, 4 runs (150 to 152 atoms): 42 to 85 s each on 16 vCPUs (AMD EPYC, AMD EPYC 9755, Intel Xeon).", "r²SCAN+rVV10 single point, with a search for lower electronic states, 6 runs (150 to 152 atoms): 46 to 194 s each on 16 vCPUs (AMD EPYC, Intel Xeon).", "r²SCAN+rVV10 relaxation of a molecule in the DFT code, with the learned potential PET-MAD choosing the steps (2 atoms): 11 s on 8 vCPUs (AMD EPYC).", "r²SCAN+rVV10 single point of a molecule in the DFT code, with a search for lower electronic states (2 atoms): 15 s on 8 vCPUs (AMD EPYC).", "r²SCAN+rVV10 search for saddles and their ends in the DFT code, with the learned potential PET-MAD choosing the steps (152 atoms): 201 s on 16 vCPUs (Intel Xeon 6975P-C).", "search for the lowest product with the learned potential PET-MAD and D3(BJ) (152 atoms): 345 s on 16 vCPUs (AMD EPYC).", "rev-vdW-DF2 single point of a molecule in the DFT code, with a search for lower electronic states (2 atoms): 12 s on 8 vCPUs (AMD EPYC).", "RPBE single point of a molecule in the DFT code, with a search for lower electronic states (2 atoms): 6 s on 8 vCPUs (AMD EPYC).", "HSE06-D3(BJ) single point of a molecule in the DFT code, with a search for lower electronic states (2 atoms): 14 s on 8 vCPUs (AMD EPYC).", "ωB97M-V single point of a molecule in the DFT code, with a search for lower electronic states (2 atoms): 33 s on 8 vCPUs (AMD EPYC).", "rev-vdW-DF2 single point, with a search for lower electronic states (150 atoms): 45 s on 16 vCPUs (AMD EPYC).", "RPBE single point, with a search for lower electronic states (150 atoms): 30 s on 16 vCPUs (AMD EPYC).", "HSE06-D3(BJ) single point, with a search for lower electronic states (150 atoms): 240 s on 16 vCPUs (Intel Xeon).", "ωB97M-V single point, with a search for lower electronic states (150 atoms): 347 s on 16 vCPUs (AMD EPYC).", "rev-vdW-DF2 single points on 2 structures in the DFT code, with a search for lower electronic states (152 atoms): 285 s on 16 vCPUs (Intel Xeon).", "RPBE single points on 2 structures in the DFT code, with a search for lower electronic states (152 atoms): 95 s on 16 vCPUs (Intel Xeon 6975P-C).", "HSE06-D3(BJ) single points on 2 structures in the DFT code, with a search for lower electronic states (152 atoms): 310 s on 16 vCPUs (AMD EPYC).", "ωB97M-V single points on 2 structures in the DFT code, with a search for lower electronic states (152 atoms): 1,342 s on 16 vCPUs (Intel Xeon).", "r²SCAN+rVV10 force constants by finite differences in the DFT code, 3 runs (150 to 152 atoms): 398 to 664 s each on 16 vCPUs (AMD EPYC, Intel Xeon).", "r²SCAN+rVV10 force constants by finite differences in the DFT code (2 atoms): 27 s on 8 vCPUs (AMD EPYC)."]}